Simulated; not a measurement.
{"formula": "PdP2O7", "space_group": "P2_1/c", "property": "spin–orbit splittings at the band edges", "method": {"name": "r²SCAN with spin–orbit coupling", "program": "dft", "known_error": "In our tests on 11 semiconductors with no atom heavier than tellurium, r²SCAN's split-off energies were typically 5% under the measured ones (in Carrier and Wei, arXiv:cond-mat/0403409), while its gaps are usually too narrow, and its spin splittings have had only one test against measurement (Sakano et al., arXiv:1205.3005)."}, "notes": ["The bands, and so the gap, were made self-consistent with spin–orbit coupling, with no atom moved.", "The crystal has an inversion, which with time reversal keeps every level twofold, so no band's spins are split.", "The remaining notes are on the crystal's structure and ground state.", "In our tests on compounds of Rh, Ir, Pd, Pt or Au with oxygen or a halogen, the gap in r²SCAN was typically 30 to 50% narrower than HSE06's, which may itself be too wide."], "structure": {"cell": {"a": 7.101, "b": 7.869, "c": 9.391, "beta": 113.19}, "sites": [["Pd", "2a", 0, 0, 0], ["Pd", "2d", 0.5, 0, 0.5], ["P", "4e", 0.0676, 0.1782, 0.3199], ["P", "4e", 0.3453, 0.747, 0.2078], ["O", "4e", 0.0576, 0.1866, 0.1544], ["O", "4e", 0.1226, 0.1412, 0.8829], ["O", "4e", 0.1513, 0.6301, 0.1821], ["O", "4e", 0.199, 0.0352, 0.4207], ["O", "4e", 0.277, 0.5996, 0.6011], ["O", "4e", 0.4472, 0.7142, 0.8809], ["O", "4e", 0.5007, 0.6372, 0.1761]], "relaxed_in": "r²SCAN", "starting_structure": "a guess, made by putting other elements into another crystal's structure, and relaxing or resizing it with learned potentials"}, "values": {"r²SCAN_gap_without_the_coupling_eV": 1.31, "r²SCAN_gap_with_the_coupling_eV": 1.32, "valence_top_at": "Γ", "conduction_bottom_at": "Γ", "valence_spin_splitting_meV": 0, "valence_spin_splitting_coefficient_α_eV_Å": 0, "conduction_spin_splitting_meV": 0, "conduction_spin_splitting_coefficient_α_eV_Å": 0}, "ground_state": {"method": "r²SCAN", "program": "dft", "energy_above_hull_meV_per_atom": 0, "magnetic_order": "none"}, "notes_on_the_results": {"notes": ["Without the coupling, neither edge is a threefold level that lies clear of the other bands, so no split-off energy is given."]}, "run_times": {"this_property": ["r²SCAN+SOC single point with band energies (40 atoms, 24 k-points, with a search for the band edges over many further k-points): 38 s on 16 vCPUs (Intel Xeon)."]}}